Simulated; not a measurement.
{"formula": "Cs2PbI4", "space_group": "C2/m", "property": "Bader charges", "method": {"name": "r²SCAN+rVV10, with Bader's analysis of the density", "program": "our DFT code", "known_error": "In our tests on over 100 crystals, our DFT code's and VASP's mean charges of an element differed by 0.01 e in the median, and by about 0.3 e at most, in perchlorates, where our DFT code's match a calculation with all the electrons."}, "notes": ["Sites are numbered by element in the order of the structure's list, and are given only where an element's atoms differ by 0.05 e or more.", "A Bader charge is not an oxidation state: in a salt it's usually smaller, and in an alloy it also counts how the atoms share the space.", "Our own script averages the atoms' charges, and gives any maximum of the density on a bond between two like atoms of a non-metal or metalloid to those atoms.", "The values leave out spin–orbit coupling.", "The remaining notes are on the crystal's structure and ground state.", "Without spin–orbit coupling, the gap in r²SCAN+rVV10 of a halide of Tl or Pb is typically about 10% too narrow.", "With spin–orbit coupling a gap in r²SCAN+rVV10 is usually too narrow, so it needn't be nearer the real one than the gap without."], "structure": {"cell": {"a": 14.594, "b": 4.865, "c": 10.219, "beta": 115.31}, "sites": [["Cs", "4i", 0.3429, 0, 0.3313], ["Pb", "2a", 0, 0, 0], ["I", "4i", 0.0642, 0, 0.3434], ["I", "4i", 0.3416, 0, 0.9491]], "relaxed_in": "r²SCAN+rVV10", "starting_structure": "a calculated one from the Alexandria database"}, "values": {"mean_charges_e": {"Cs": 0.82, "Pb": 1.02, "I": -0.66}, "charges_of_unlike_sites_e": {"I1": -0.71, "I2": -0.62}, "mean_basin_volumes_Å3": {"Cs": 40.5, "Pb": 27.0, "I": 53.9}}, "ground_state": {"method": "r²SCAN+rVV10", "program": "our DFT code", "energy_above_hull_meV_per_atom": 20, "magnetic_order": "none"}, "run_times": {"this_property": ["Our DFT code, r²SCAN+rVV10 single point with Bader charges (7 atoms, 120 k-points): 37 s on 4 vCPUs (Intel Xeon)."]}}